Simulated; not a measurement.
{"formula": "Ba4Cu2O7", "space_group": "P2_1/c", "property": "electric field gradients and quadrupole couplings", "method": {"name": "r²SCAN", "program": "dft", "known_error": "In our tests on 74 crystals, 83 quadrupole couplings of various elements lay typically 10% from the measured ones, and within 25% four times in five, though small ones can be far off."}, "notes": ["The gradients are for atoms at rest. Vzz is the tensor's principal value of largest size. A coupling is the size of eQVzz/h, for the isotope's tabulated quadrupole moment Q (Stone, IAEA, INDC(NDS)-0833, 2021). A site's number counts its element's sites in the structure's order.", "The remaining notes are on the crystal's structure and ground state.", "In our tests on oxides and fluorides of Cu or Ag that is beyond divalent, the gap in r²SCAN was typically 45 to 65% narrower than HSE06's, which may itself be too wide."], "values": {"sites": {"Ba1": {"Vzz_1e21_V_per_m2": 8.73, "asymmetry": 0.45, "isotope": "137Ba", "quadrupole_coupling_size_MHz": 49.8, "highest_NQR_line_MHz": 25.7}, "Ba2": {"Vzz_1e21_V_per_m2": 8.22, "asymmetry": 0.62, "isotope": "137Ba", "quadrupole_coupling_size_MHz": 46.9, "highest_NQR_line_MHz": 24.9}, "Cu": {"Vzz_1e21_V_per_m2": -10.9, "asymmetry": 0.28, "Vzz_axis": "at 89° to its shortest bond (to O)", "isotope": "63Cu", "quadrupole_coupling_size_MHz": 57.9, "highest_NQR_line_MHz": 29.3}, "O1": {"Vzz_1e21_V_per_m2": 14.9, "asymmetry": 0.42, "isotope": "17O", "quadrupole_coupling_size_MHz": 9.21, "highest_NQR_line_MHz": 2.67}, "O2": {"Vzz_1e21_V_per_m2": 16.9, "asymmetry": 0.27, "isotope": "17O", "quadrupole_coupling_size_MHz": 10.5, "highest_NQR_line_MHz": 3.09}, "O3": {"Vzz_1e21_V_per_m2": 11.3, "asymmetry": 0.27, "isotope": "17O", "quadrupole_coupling_size_MHz": 7.02, "highest_NQR_line_MHz": 2.08}, "O4": {"Vzz_1e21_V_per_m2": 11.3, "asymmetry": 0.25, "isotope": "17O", "quadrupole_coupling_size_MHz": 7.02, "highest_NQR_line_MHz": 2.08}}}, "structure": {"cell": {"a": 7.016, "b": 5.73, "c": 11.353, "beta": 113.91}, "sites": [["Ba", "4e", 0.2869, 0.2407, 0.9387], ["Ba", "4e", 0.2871, 0.7361, 0.7051], ["Cu", "4e", 0.0002, 0.7451, 0.3838], ["O", "2a", 0, 0, 0], ["O", "4e", -0.0001, 0.0201, 0.7232], ["O", "4e", 0.2938, 0.2399, 0.6851], ["O", "4e", 0.2943, 0.743, 0.9616]], "relaxed_in": "r²SCAN", "starting_structure": "a guess, made by putting other elements into another crystal's structure, and relaxing or resizing it with learned potentials"}, "ground_state": {"method": "r²SCAN", "program": "dft", "energy_above_hull_meV_per_atom": 0, "magnetic_order": "none"}, "notes_on_the_results": {"notes": ["By Löwdin's projections, Cu's d orbitals hold 9.19 electrons, and dxy + dx²−y² − (dxz + dyz)/2 − dz² is −0.59, with z along the axis of Vzz. These counts move charge from anions to cations, so they compare only between sites with like neighbours, and to about 0.03 electron. A positive imbalance makes Vzz more positive, but uneven p orbitals, which aren't counted, often outweigh it."]}, "run_times": {"this_property": ["r²SCAN single point with electric field gradients (26 atoms, 96 k-points): 13 s on 16 vCPUs (AMD EPYC).", "r²SCAN single point (26 atoms, 96 k-points): 21 s on 16 vCPUs (AMD EPYC).", "Together these used 9.1 vCPU-minutes."]}}